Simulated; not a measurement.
{"formula": "MoO3", "space_group": "Pc", "property": "quasiparticle band gap", "method": {"name": "G₀W₀ from r²SCAN, without phonons or spin–orbit coupling, but for the values that name the coupling", "program": "dft", "known_error": "In our tests on 47 oxides of early transition metals, G₀W₀ from r²SCAN was nearly always too wide: by 0.3 eV on average against ten band gaps, and by 1.2 against 37 edges of absorption. With Ti, V or Cr that is probably partly because our basis is incomplete."}, "notes": ["For the gap with spin–orbit coupling, each band edge is moved as the coupling moves it in r²SCAN.", "Excitons absorb light below this gap: by some tens of meV in a covalent semiconductor, by up to several tenths of an eV in an oxide, and by 1 to 4 eV where molecular ions or separate groups, such as NO₂⁻ or VO₄³⁻, hold them.", "The DFT code gives the quasiparticle levels, and our own scripts extrapolate them in plane waves and k-points and interpolate them onto a denser mesh of k-points.", "Coordinates of k are in the reciprocal axes of the conventional cell."], "caution": "The crystal's structure or ground state is in some doubt; see the notes after the results.", "values": {"band_gap_eV": 3.83, "gap_type": "indirect", "valence_top_at": "Γ", "conduction_bottom_at": "near k = (0.02, 0, −0.36)", "least_direct_gap_eV": 3.92, "least_direct_gap_at": "near k = (0, 0, 0.33)", "numerical_error_eV": 0.07, "quasiparticle_weight_at_valence_top": 0.72, "quasiparticle_weight_at_conduction_bottom": 0.77, "gap_between_the_same_states_in_r²SCAN_eV": 2.6, "gap_between_the_same_states_with_bare_exchange_eV": 12.1, "band_gap_with_spin_orbit_eV": 3.75, "conduction_bottom_with_spin_orbit_at": "near k = (0.29, 0, −0.62)", "least_direct_gap_with_spin_orbit_eV": 3.88}, "measured": ["Measured on MoO3 (Pnma): band gap 2.9 eV (direct).", "Measured on MoO3 (Pnma): optical gap 3.05 eV.", "Measured on MoO3 (orthorhombic alpha-MoO3, Pnma): smallest direct gap 3.2 eV (nanostructure, diffuse reflectance spectroscopy)."], "structure": {"cell": {"a": 5.341, "b": 5.375, "c": 9.215, "beta": 124.83}, "sites": [["Mo", "2a", 0, 0.2418, 0], ["Mo", "2a", 0.4997, 0.2448, 0.4857], ["O", "2a", 0.2611, 0.4668, 0.4858], ["O", "2a", 0.3242, 0.0316, 0.9849], ["O", "2a", 0.3841, 0.2579, 0.264], ["O", "2a", 0.7641, 0.2426, 0.7688], ["O", "2a", 0.8202, 0.4669, 0.0487], ["O", "2a", 0.8862, 0.0355, 0.5488]], "relaxed_in": "r²SCAN", "starting_structure": "a calculated one from the Materials Project"}, "ground_state": {"method": "r²SCAN", "program": "dft", "energy_above_hull_meV_per_atom": 15, "band_gap_eV": 2.6, "magnetic_order": "none"}, "notes_on_the_results": {"notes": ["At their nearest, the two edges' k-points lie 0.28 Å⁻¹ apart.", "On 32 k-points, with the screening and the empty bands cut off at 100 eV, G₀W₀'s gap is an unconverged 3.75 eV. Extrapolating the mesh, from 16 and 32 points, changes that by −0.03 eV. Extrapolating the basis, by runs with harder PAW files and cutoffs of up to 260 eV on a coarser mesh, and by a remainder that is fitted to higher cutoffs in small cells, changes it by +0.12 eV. An edge lies between the mesh's points, where the correction is interpolated. The numerical error is about ±0.07 eV, mostly from the basis.", "The remaining notes are on the crystal's structure and ground state.", "The crystal's relaxation began in space group P1 with 16 atoms in the primitive cell, and ended within 0.03 Å of the higher symmetry of space group Pc.", "The crystal lies 15 meV per atom above another structure of this formula, one from the Materials Project in space group P2_1/c."]}, "run_times": {"this_property": ["G₀W₀@r²SCAN quasiparticle energies with their ground state, 3 runs (16 atoms): from 28 s (16 k-points, 557 bands, 100 eV screening cutoff) to 2.5 min (32 k-points, 557 bands, 100 eV screening cutoff) on 16 vCPUs, summing to 3.4 min.", "G₀W₀@r²SCAN quasiparticle energies with their ground state, 3 runs (16 atoms, 2 k-points): from 9 s (557 bands, 100 eV screening cutoff) to 30 s (1,109 bands, 165 eV screening cutoff) on 4 vCPUs (Intel Xeon), summing to 54 s.", "r²SCAN single point with band energies, 2 runs (16 atoms, 48 k-points): 15 s (bands at 1 k-point) and 17 s (bands at 14 k-points) on 4 vCPUs (Intel Xeon).", "r²SCAN+SOC single point with band energies (16 atoms, 48 k-points, with a search for the band edges over many further k-points): 34 s on 16 vCPUs (Intel Xeon).", "Together these used 70 vCPU-minutes."]}}